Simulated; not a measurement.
{"formula": "RuRhPt6", "space_group": "C2/m", "property": "Bader charges", "method": {"name": "r²SCAN, with Bader's analysis of the density", "program": "our DFT code", "known_error": "In our tests on over 100 crystals, our DFT code's and VASP's mean charges of an element differed by 0.01 e in the median, and by about 0.3 e at most, in perchlorates, where our DFT code's match a calculation with all the electrons."}, "notes": ["A Bader charge is not an oxidation state: in a salt it's usually smaller, and in an alloy it also counts how the atoms share the space.", "Our own script averages the atoms' charges, and gives any maximum of the density on a bond between two like atoms of a non-metal or metalloid to those atoms.", "Electrons between the atoms, as in an electride, count as an atom's unless the density has a maximum there.", "The values leave out spin–orbit coupling.", "The remaining notes are on the crystal's structure and ground state.", "The magnetic orders were compared without spin–orbit coupling, which is strong on Ru, and can change which is lowest.", "r²SCAN can give a metal moments that are too large, or that the real one lacks, and can choose the wrong order."], "values": {"mean_charges_e": {"Ru": 0.54, "Rh": 0.27, "Pt": -0.14}, "mean_basin_volumes_Å3": {"Ru": 13.1, "Rh": 13.5, "Pt": 15.5}}, "structure": {"cell": {"a": 8.772, "b": 3.899, "c": 7.795, "beta": 116.42}, "sites": [["Ru", "2a", 0, 0, 0], ["Rh", "2c", 0, 0, 0.5], ["Pt", "4i", 0.2498, 0, 0.8756], ["Pt", "4i", 0.2505, 0, 0.3746], ["Pt", "4i", 0.4989, 0, 0.7529]], "relaxed_in": "r²SCAN", "starting_structure": "a calculated one from the Alexandria database"}, "ground_state": {"method": "r²SCAN", "program": "our DFT code", "energy_above_hull_meV_per_atom": 16, "magnetic_order": "ferromagnetic"}, "run_times": {"this_property": ["Our DFT code, r²SCAN single point with Bader charges (8 atoms, 864 k-points, spin-polarised): 70 s on 16 vCPUs (AMD EPYC)."]}}